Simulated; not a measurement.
{"formula": "Sc3NbRu4", "space_group": "I4/mmm", "property": "optical response and colour of a metal", "method": {"name": "r²SCAN", "program": "dft", "known_error": "In our tests on 21 metals, its reflectance near 633 nm missed the measured one by 4 percentage points in the median, but by 19 to 28 in copper, TiN and AuAl₂, and in an earlier test by 38 in VN."}, "notes": ["The spectrum is that of independent particles, without local fields or spin–orbit coupling. The free electrons' damping isn't calculated, but taken as 0.1 eV. The transitions between bands are smeared by 0.1 eV, and their lifetimes, which would smooth peaks and dips, are left out.", "A reflectance is a flat surface's at normal incidence, and the colour is that of its mirror reflection in daylight. They and ε are means over polarisations. The film is free-standing and has that mean ε, and the sunlight is AM1.5G. The sphere is far smaller than the wavelength, and a value for a range is a mean over photon energy. The dip is the lowest clear local minimum from 390 to 750 nm, and its place is only rough.", "The lowest plasmon is taken as the first energy at which ε₁ rises through zero with an ε₂ under 2, or under 5 if that zero is sharp. The strongest peak of energy loss can lie far higher. Over 8 eV ε₁ often grazes zero, so the plasmon can be many eV wide, and another zero could have counted. Its energy hasn't been tested against measurement."], "values": {"unscreened_plasma_energy_of_free_electrons_eV": 5.69, "least_unscreened_plasma_energy_over_polarisations_eV": 5.4, "polarisation_of_plasmon_and_onset": "none, as they are those of the mean ε", "lowest_plasmon_eV": 11.42, "interband_onset_eV": null, "reflectance_percent": {"450 nm": 50, "550 nm": 51, "633 nm": 54, "650 nm": 54}, "permittivity_at_633_nm": {"ε1": 5.1, "ε2": 24}, "dip_in_reflectance": {"wavelength_nm": 430, "reflectance_percent": 49}, "interband_ε2": {"0.5 eV": 31, "0.75 eV": 21, "1 eV": 9.4, "1.25 eV": 9.0, "1.5 eV": 18, "2 eV": 23, "3 eV": 20, "5 eV": 14}, "colour_CIELAB": {"L*": 77, "a*": 0, "b*": 1, "C*": 1}, "sunlight_absorbed_by_an_opaque_piece_percent": 44, "daylight_through_a_10_nm_film_percent": 20, "width_of_hyperbolic_range_eV": 0.0, "absorption_of_a_small_sphere_in_water_um2_per_um3": {"400 to 700 nm": 10, "700 to 1350 nm": 6.2}, "mean_interband_ε2_from_800_to_2500_nm": 16}, "structure": {"cell": {"a": 4.494, "c": 12.742}, "sites": [["Sc", "2a", 0, 0, 0], ["Sc", "4e", 0, 0, 0.2487], ["Nb", "2b", 0, 0, 0.5], ["Ru", "8g", 0, 0.5, 0.1207]], "relaxed_in": "r²SCAN", "starting_structure": "a calculated one from the Alexandria database"}, "ground_state": {"method": "r²SCAN", "program": "dft", "energy_above_hull_meV_per_atom": 0, "magnetic_order": "none"}, "notes_on_the_results": {"notes": ["The free electrons' plasma energy is 5.69 eV (5.8 across c and 5.4 along c). The mean ε₁ first rises through zero at 1.19 eV, but with an ε₂ of 10 that is too damped to count as a plasmon. The lowest zero that is sharp, or has little loss, is the plasmon at 11.42 eV.", "Up to 8 eV, the mean ε₂ of the transitions between bands has local peaks of 26 at 1.8 eV and 23 at 3.7 eV. It is already over 1 at 0.3 eV, the lowest energy that is looked at, so no onset is given. A clear window, in which it stays under 1 just above the plasmon, is looked for only where the plasmon lies under 5 eV.", "Between 0.5 and 5 eV, a small sphere of it in water absorbs with its most prominent peak at 1.15 eV, where its cross-section for each volume is 13 μm² per μm³ and ε is −3.2 + 9.2i for the polarisation that absorbs most. By 5 eV that cross-section has risen further, to 38. The sphere's plasmon needs ε₁ near −3.5 and a small ε₂.", "From 3.75 eV to 3.81 eV, ε₁ is negative for one polarisation and positive for another. But to count as hyperbolic it has to be larger in size than ε₂ in both, and no such range is 0.05 eV wide. Within that stretch it comes nearest at 3.79 eV, where ε is −0.75 + 23i across c and 0.74 + 25i along c."]}, "run_times": {"this_property": ["r²SCAN single point with independent-particle optics (8 atoms, 512 k-points, 80 empty bands, k·p interpolation between the k-points): 21 min on 4 vCPUs (AMD EPYC)."]}}